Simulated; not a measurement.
{"formula": "K2PdPo2", "space_group": "Immm", "property": "electric field gradients and quadrupole couplings", "method": {"name": "r²SCAN+rVV10", "program": "dft", "known_error": "In our tests on 74 crystals, 83 quadrupole couplings of various elements lay typically 10% from the measured ones, and within 25% four times in five, though small ones can be far off."}, "notes": ["The gradients are for atoms at rest. Vzz is the tensor's principal value of largest size. A coupling is the size of eQVzz/h, for the isotope's tabulated quadrupole moment Q (Stone, IAEA, INDC(NDS)-0833, 2021).", "Spin–orbit coupling is left out, which can move the gradients at and beside Po. In our tests it moved some heavy elements' by next to nothing, and Bi's in Bi₂Se₃ by over half.", "We haven't compared a gradient at Po with measurement, so the known error doesn't cover it.", "The remaining notes are on the crystal's structure and ground state.", "Nearly all the compounds of Po from which the hull is built are copies of like elements' compounds, so a missing competing phase is likelier than usual.", "Without spin–orbit coupling, the gap in r²SCAN+rVV10 of a compound of Pb, Bi or Po can be far wider than the real one, as it is in PbTe and Bi₂Te₃.", "With spin–orbit coupling a gap in r²SCAN+rVV10 is usually too narrow, so it needn't be nearer the real one than the gap without."], "structure": {"cell": {"a": 4.09, "b": 7.976, "c": 10.449}, "sites": [["K", "4i", 0, 0, 0.2919], ["Pd", "2b", 0, 0.5, 0.5], ["Po", "4g", 0, 0.2299, 0]], "relaxed_in": "r²SCAN+rVV10", "starting_structure": "a guess, made by putting other elements into another crystal's structure, with its cell estimated from like compounds, by learned potentials and a fit to DFT's volumes"}, "values": {"sites": {"K": {"Vzz_1e21_V_per_m2": 1.16, "asymmetry": 0.66, "Vzz_axis": "along a", "isotope": "39K", "quadrupole_coupling_size_MHz": 1.69, "highest_NQR_line_MHz": 0.906}, "Pd": {"Vzz_1e21_V_per_m2": null}, "Po": {"Vzz_1e21_V_per_m2": -67.7, "asymmetry": 0.17}}}, "ground_state": {"method": "r²SCAN+rVV10", "program": "dft", "energy_above_hull_meV_per_atom": 10, "magnetic_order": "none"}, "notes_on_the_results": {"notes": ["In 10²¹ V/m², Vzz comes out as −3.22 (asymmetry 0.28) at Pd. That isn't given as a value, since it's what is left of large parts that cancel, on which our codes have disagreed.", "The remaining notes are on the crystal's structure and ground state.", "Spin–orbit coupling takes the ground state's density of states at the Fermi level from 0.00 to 0.21 per eV per atom."]}, "run_times": {"this_property": ["r²SCAN+rVV10 single point with electric field gradients (5 atoms, 288 k-points): 30 s on 4 vCPUs (Intel Xeon)."]}}